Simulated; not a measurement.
{"step": "CH3CH(CH3)OH* → CH3CH(CH3)O* + H*", "covered_by": "(Cp)*, 3 in the cell, or 1.9 a nm²", "abbreviations": {"Cp": "cyclopentadienyl, C5H5"}, "face": "Ir(111)", "about": "Part of a network of reactions for the thermal atomic layer deposition of Ir on itself. The slab was cut from the crystal at rev-vdW-DF2's lattice (a = 3.859 Å), and is 11.1 Å thick, with its lowest 67% of atoms held. In rev-vdW-DF2's tests of this slab with Cl, CO and an adatom, a finer k-mesh than the energies' moved an energy of adsorption by up to 0.02 eV (1.0%), a wider cell (where the site was the same) by 0.05 eV (2.3%), and more held layers by 0.06 eV (2.9%), where the percentages are of those energies' mean size.", "method": "Plane-wave PAW DFT in our DFT code. rev-vdW-DF2 made the structures and vibrations, from starts that learned potentials proposed, and r²SCAN+rVV10, optB88-vdW and RPBE are single points on those structures. optB88-vdW is close kin to rev-vdW-DF2, so their agreement shows little. RPBE has no dispersion, so it binds large fragments too weakly, to the slab and to each other. A star marks what is adsorbed. Energies are electronic, with no zero-point energy unless they say so. PET-MAD ran with D3 dispersion. The slab is Ir150, with its lowest 100 atoms held, in a cell of 1.61 nm² by 30 Å, with a dipole correction. Its k-mesh is 2×2 shifted for structures and 3×3 shifted for energies, which are extrapolated from a Gaussian smearing of 0.2 eV. Each energy had a search for lower electronic states. rev-vdW-DF2's also tested for a magnet, and the other methods have spin only where it found one. In a bond or a structure the slab's atoms are marked (s) and the layer's (l), and z is from the slab's highest atom under the layer alone. Atoms count as bonded within 1.22 times the sum of their covalent radii plus 0.1 Å, and hollows of different stacking aren't told apart. Wavenumbers are with the slab held still, so by the reduced mass the stretch of a bond to one of its atoms is too low, by up to about half where that atom is much the lighter. The layer is held still too, so the stretch of a heavy atom's bond to one of its light atoms can be several times too low. The layer's copies are spectators, and whatever the equation names is added to them. Every structure has that same count, which stay whole on the slab but are arranged anew, and its energy is taken against the layer alone, as its own search arranged it, which needn't be the lowest way. What is added can squeeze the spectators into the rest of a small cell, which can cost more than on a wide face at this coverage. Only a metal atom that is added, bare or in a complex, may bond to spectators, and not if one of its ligands is their like. Any other bond to one counts as another species, and so as another step. Whether such a layer would form, or last at a process's temperature, isn't tested here. Each reactant and product is at its lowest found, in a cell of its own with the whole layer.", "the_layer_alone_in_rev-vdW-DF2": {"copies_by_their_bonds": {"C to 1 Ir (×5)": 3}}, "search": "The learned potential PET-MAD began 18 scans and 40 guesses with the bonds half made, tried tops in 64 further arrangements of the spectators, and refined the lowest. DFT tried 3 of its lowest paths, and a lower one may exist. Moves between sites, of the spectators too, are taken to be faster than the step.", "known_errors": ["Against 15 barriers of small molecules on Ru, Rh, Ir and NiAl, derived from measurements (three are those of functionals that match molecular beams, one of them RPBE), the mean absolute error was 0.41 eV (46% of the mean size) in rev-vdW-DF2, 0.50 (55%) in r²SCAN+rVV10, 0.35 (39%) in optB88-vdW and 0.16 (18%) in RPBE. On average rev-vdW-DF2 put the 7 from the gas 0.56 eV (77%) too low, the 5 splittings on the surface 0.29 eV (31%) too low and the 3 recombinations 0.28 eV (22%) too high. In rev-vdW-DF2, 29 differences between them of over 0.2 eV (0.87 on average) were 58% off, and 86% had the right sign. So rev-vdW-DF2 missed our pass mark (0.2 eV and 25%, with differences under 50% off and 85% right in sign). RPBE met it. Trends between faces are barely tested. No measured case had a halogen, a precursor or a large ligand, or was on Mo or a silicide.", "That check is of clean faces. Among spectators only two values were checked, water's binding among O on Ru and CO's barrier to burning among O on Rh (with 0.44 of a layer, against the measured 0.5), and the mean absolute error was 0.18 eV (20% of the mean size) in rev-vdW-DF2, 0.33 (37%) in r²SCAN+rVV10, 0.18 (21%) in optB88-vdW and 0.27 (30%) in RPBE. These are too few for a pass.", "A lower arrangement may exist. A fragment that is no step's reactant has seldom had such a start.", "Of 161 random states and tops on covered faces, a search twice as long from another seed found one lower by over 0.1 eV for 29 (18%), by 1.12 eV at most, and only a higher one for 25. It found one for 1 of the 2 that had none.", "In 14 random cases with no spin in the narrower cells, VASP's r²SCAN+rVV10 gave the saddles' heights over their two ends within 0.008 eV of this program's on average (1.0% of their mean size), and 0.04 eV at worst."], "outcome": "The top is a saddle that was converged on DFT's forces, with a negative curvature along its mode. DFT relaxations from its two sides gave the structures before and after it. Those could stop at 0.05 eV/Å, so either may be a shelf and no true minimum.", "top_above_the_reactants_eV": {"covered": {"rev-vdW-DF2": 0.59, "r²SCAN+rVV10": 0.64, "optB88-vdW": 0.6}, "clean": {"rev-vdW-DF2": 0.71, "r²SCAN+rVV10": 0.75, "optB88-vdW": 0.75, "RPBE": 0.9}}, "top_above_the_free_molecule_eV": {"covered": {"rev-vdW-DF2": -0.09, "r²SCAN+rVV10": -0.24, "optB88-vdW": -0.17, "RPBE": 1.03, "range": "1.27 eV, 332% of their mean size (0.15 eV without RPBE)", "signs": "differ, but only by RPBE's"}, "clean": {"rev-vdW-DF2": -0.16, "r²SCAN+rVV10": -0.34, "optB88-vdW": -0.16, "RPBE": 0.93}}, "rise_of_the_top_from_the_clean_face_eV": {"rev-vdW-DF2": 0.06, "r²SCAN+rVV10": 0.1, "optB88-vdW": 0.0, "RPBE": 0.1, "range": "0.10 eV, of values near zero (0.10 eV without RPBE)", "signs": "too near zero to tell"}, "rates": {"about": "By transition-state theory, at kT/h over the highest in free energy of the top and the two sides, with no tunnelling, diffusion or count of equivalent paths. Where two fragments meet, a constant is per site, and is to be multiplied by both coverages. The adsorbate's atoms vibrate harmonically on a rigid slab, with imaginary modes and those under 50 cm⁻¹ raised to that, which understates the entropy of what is loosely bound. They leave out the layer's own vibrations and the entropy of its arrangements. The products apart have no energy here, so no rise to them is counted.", "°C": [200, 300, 400], "forward": {"rev-vdW-DF2_zero_point_change_to_the_top_eV": -0.18, "rev-vdW-DF2_prefactor_over_the_top_at_300_°C_per_s": "1.5e+12", "log10_rate_constant_per_s": {"rev-vdW-DF2": [7.8, 8.6, 9.2], "r²SCAN+rVV10": [7.3, 8.2, 8.8], "optB88-vdW": [7.7, 8.5, 9.1], "RPBE": [7.1, 8.0, 8.6], "range": [0.7, 0.6, 0.6], "range_without_RPBE": [0.5, 0.4, 0.4]}}, "from_the_gas": {"about": "Of an ideal gas that is trapped at every collision, and then either leaves or takes this step, on 15 sites a nm². It assumes a free way to where the path begins, which may be a ready hole in the layer, so the real chance may be orders of magnitude lower.", "collisions_per_site_and_s_at_10_Pa": [10000.0, 9500.0, 8700.0], "log10_chance_per_collision_if_the_way_in_is_free": {"rev-vdW-DF2": [-2.0, -2.4, -2.5], "r²SCAN+rVV10": [-0.6, -1.1, -1.5], "optB88-vdW": [-1.3, -1.7, -2.0], "RPBE": [-14.0, -12.2, -10.9], "range": [13.4, 11.1, 9.4], "range_without_RPBE": [1.4, 1.3, 1.0]}}}, "in_rev-vdW-DF2": {"apart": {"CH3CH(CH3)OH*": "no bond to the slab", "H*": "H to 1 Ir"}, "along_the_path": {"before": {"eV_against_the_top_on_the_structures_mesh": -0.57, "parting_O11–H12_Å": 0.99, "bonded": "no bond to the slab"}, "top": {"eV_against_the_top_on_the_structures_mesh": 0.0, "parting_O11–H12_Å": 1.44, "bonded": "O to 1 Ir; H to 1 Ir"}, "after": {"eV_against_the_top_on_the_structures_mesh": -0.45, "parting_O11–H12_Å": 2.8, "bonded": "O to 1 Ir; H to 1 Ir"}}, "at_the_top": {"bonds_to_the_slab_Å": {"O11–Ir(s)": [2.14], "H12–Ir(s)": [1.75]}, "own_bonds_Å": {"C1–C5": 1.52, "C5–C7": 1.52, "C5–O11": 1.43}, "bader_charge_e": -0.25, "bader_charges_e": {"C1": 0.03, "C5": 0.49, "C7": 0.01, "O11": -0.94}, "work_function_eV": {"the_layer_alone": 4.04, "with_it": 3.96}, "wavenumbers_cm-1": "907i 56 63 88 170 204 216 243 287 388 443 535 689 815 892 910 913 1084 1110 1137 1152 1290 1300 1332 1349 1421 1425 1433 1446 2761 2913 2937 2977 2989 3005 3008", "to_the_nearest_spectators_Å": ["H9–H(l) 2.45", "H2–H(l) 2.62", "O11–H(l) 2.64"], "structure_Å": "C1 0.00 0.00 3.96; H2 -0.47 -0.90 3.54; H3 0.76 -0.32 4.69; H4 -0.77 0.59 4.49; C5 0.64 0.83 2.85; H6 1.37 0.20 2.30; C7 1.35 2.07 3.39; H8 1.74 2.67 2.55; H9 2.18 1.79 4.05; H10 0.64 2.69 3.97; O11 -0.40 1.23 1.96; H12 -1.01 0.07 1.35; Ir(s) 0.00 1.57 -0.11; Ir(s) -1.40 -0.77 -0.13; H(l) 3.99 1.62 2.41; H(l) -1.28 -3.11 2.39; H(l) -1.06 3.72 2.51"}}, "notes": ["CH3CH(CH3)OH* is bound differently on the clean face (O to 1 Ir), so the two faces' values are of unlike states.", "Some of the clean face's values are from a cell of another width.", "In RPBE the reactant lies above the free molecule at this structure, so barriers and rates from that state mean little there."], "doubts": ["The barrier to getting through the layer from the gas has no estimate here, and may be what limits this step."], "run_times": ["a search for a fragment's layers with the learned potential PET-MAD (230 atoms): 4,885 s on 16 vCPUs (AMD EPYC).", "anneals by molecular dynamics, and relaxations with a learned potential, and not DFT (180 atoms): 146 s on one shared H100.", "relaxations with a learned potential, and not DFT (180 atoms): 1 s on one shared H100.", "rev-vdW-DF2 relaxation of a slab in our DFT code, 4 runs (180 atoms): 257 to 403 s each on 16 vCPUs (AMD EPYC, Intel Xeon).", "a run of our DFT code that needed more memory, 2 runs (180 to 192 atoms): 338 to 685 s each on 16 vCPUs (AMD EPYC, Intel Xeon).", "rev-vdW-DF2 single point on a slab in our DFT code, with a search for lower electronic states, 2 runs (180 to 192 atoms): 884 to 2,099 s each on 32 vCPUs (AMD EPYC, Intel Xeon).", "a search for a fragment's poses with the learned potential PET-MAD (162 atoms): 1,286 s on 16 vCPUs (Intel Xeon).", "a search for a step's saddles with the learned potential PET-MAD, 2 runs (162 to 192 atoms): 855 to 2,026 s each on 16 vCPUs (AMD EPYC).", "a search for a fragment's poses among spectators with the learned potential PET-MAD (192 atoms): 905 s on 16 vCPUs (AMD EPYC).", "rev-vdW-DF2 search for a saddle and its ends in our DFT code, with the learned potential PET-MAD choosing the steps (192 atoms): 7,915 s on 16 vCPUs (Intel Xeon).", "r²SCAN+rVV10 single point on a slab in our DFT code, with a search for lower electronic states, 2 runs (180 to 192 atoms): 746 to 1,892 s each on 16 vCPUs (AMD EPYC, Intel Xeon).", "optB88-vdW single point on a slab in our DFT code, with a search for lower electronic states, 2 runs (180 to 192 atoms): 286 to 331 s each on 16 vCPUs (AMD EPYC).", "RPBE single point on a slab in our DFT code, with a search for lower electronic states, 2 runs (180 to 192 atoms): 235 to 751 s each on 16 vCPUs (AMD EPYC, Intel Xeon).", "rev-vdW-DF2 single point on a slab in our DFT code, with a search for lower electronic states (180 atoms): 118 s on 16 vCPUs (AMD EPYC).", "rev-vdW-DF2 force constants of an adsorbate by finite differences in our DFT code, 2 runs (192 atoms): 1,812 to 2,757 s each on 16 vCPUs (AMD EPYC, Intel Xeon)."]}